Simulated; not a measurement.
{"formula": "ScZnGa2", "space_group": "P4/mmm", "property": "Bader charges", "method": {"name": "r²SCAN, with Bader's analysis of the density", "program": "our DFT code", "known_error": "In our tests on over 100 crystals, our DFT code's and VASP's mean charges of an element differed by 0.01 e in the median, and by about 0.3 e at most, in perchlorates, where our DFT code's match a calculation with all the electrons."}, "notes": ["A Bader charge is not an oxidation state: in a salt it's usually smaller, and in an alloy it also counts how the atoms share the space.", "Our own script averages the atoms' charges, and gives any maximum of the density on a bond between two like atoms of a non-metal or metalloid to those atoms.", "Electrons between the atoms, as in an electride, count as an atom's unless the density has a maximum there."], "values": {"mean_charges_e": {"Sc": 1.41, "Zn": -0.3, "Ga": -0.56}, "mean_basin_volumes_Å3": {"Sc": 11.1, "Zn": 16.6, "Ga": 19.1}}, "structure": {"cell": {"a": 4.061, "c": 4.001}, "sites": [["Sc", "1a", 0, 0, 0], ["Zn", "1c", 0.5, 0.5, 0], ["Ga", "2e", 0, 0.5, 0.5]], "relaxed_in": "r²SCAN", "starting_structure": "a calculated one, made by putting other elements into a structure from the Materials Project or the Crystallography Open Database and relaxing it with the learned potential PET-OMat"}, "ground_state": {"method": "r²SCAN", "program": "our DFT code", "energy_above_hull_meV_per_atom": 0, "magnetic_order": "none"}, "run_times": {"this_property": ["Our DFT code, r²SCAN single point with Bader charges (4 atoms, 3,168 k-points): 20 s on 4 vCPUs (AMD EPYC)."]}}